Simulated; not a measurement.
{"formula": "TiNbP2", "space_group": "P-3m1", "property": "electric field gradients and quadrupole couplings", "method": {"name": "r²SCAN", "program": "dft", "known_error": "In our tests on 74 crystals, none a known magnet or with a U, 83 quadrupole couplings lay typically 10% from the measured ones, but small ones can be far off, and in four salts with nearly degenerate d orbitals Fe's Mössbauer splittings were mostly 1.6 to 3 times too large."}, "notes": ["The gradients are for atoms at rest. Vzz is the tensor's principal value of largest size. A coupling is the size of eQVzz/h, for the isotope's tabulated quadrupole moment Q (Stone, IAEA, INDC(NDS)-0833, 2021).", "The gradients are those of the magnetic state, whose order, uneven filling of the orbitals or slight distortion can give a site a gradient or an asymmetry that the structure's symmetry forbids. Where it makes a site's atoms differ, the largest is given. An NQR line leaves out the hyperfine field of that order, which would split it."], "caution": "Some of these results are doubtful; see the notes after them.", "values": {"sites": {"Ti": {"Vzz_1e21_V_per_m2": -3.83, "asymmetry": 0.0, "isotope": "49Ti", "quadrupole_coupling_size_MHz": 22.9, "highest_NQR_line_MHz": 4.91}, "Nb": {"Vzz_1e21_V_per_m2": -8.53, "asymmetry": 0.0, "Vzz_axis": "along c", "isotope": "93Nb", "quadrupole_coupling_size_MHz": 66.0, "highest_NQR_line_MHz": 11.0}, "P": {"Vzz_1e21_V_per_m2": 0.01}}}, "structure": {"cell": {"a": 3.422, "c": 6.297}, "sites": [["Ti", "1a", 0, 0, 0], ["Nb", "1b", 0, 0, 0.5], ["P", "2d", "1/3", "2/3", 0.2447]], "relaxed_in": "r²SCAN", "starting_structure": "a calculated one from the Alexandria database"}, "ground_state": {"method": "r²SCAN", "program": "dft", "energy_above_hull_meV_per_atom": 99, "magnetic_order": "antiferromagnetic", "kind_of_order_is_decided_in_this_method": false}, "notes_on_the_results": {"notes": ["By Löwdin's projections, Nb's d orbitals hold 4.35 electrons, and dxy + dx²−y² − (dxz + dyz)/2 − dz² is −0.16, with z along the axis of Vzz. These counts move charge from anions to cations, so they compare only between sites with like neighbours, and to about 0.03 electron. A positive imbalance makes Vzz more positive, but uneven p orbitals, which aren't counted, often outweigh it.", "At Ti and P, a coarser mesh of k-points may change the gradient by up to a quarter, or by 0.04 × 10²¹ V/m² where it is small.", "At P the asymmetry comes out as 0.00. Only Vzz is given as a value, and it shows only that the gradient is near zero, since in a metal so small a one may be mostly the k-mesh's noise.", "The remaining notes are on the crystal's structure and ground state.", "The magnetic order is undecided, since the lowest states are too close to rank with confidence. Only some starts reach its moments, and DFT often gives such a metal moments that the real one lacks, so this one's may not be real."]}, "run_times": {"this_property": ["r²SCAN single point with electric field gradients, 2 runs (8 atoms, spin-polarised): 21 s (1,805 k-points) and 54 s (3,888 k-points) on 16 vCPUs (Intel Xeon).", "r²SCAN single point (8 atoms, 2,178 k-points, spin-polarised): 15 s on 16 vCPUs (AMD EPYC).", "Together these used 24 vCPU-minutes."]}}